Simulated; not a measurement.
{"formula": "Ba2MnSi2O7", "space_group": "P4_2/mnm", "property": "refractive index and optical absorption", "method": {"name": "r²SCAN+U by independent particles, moved to HSE06's gap, without excitons, local fields, phonons or spin–orbit coupling", "program": "dft", "known_error": "We have no test on magnets, and in our tests on 54 other crystals with direct gaps over 1.2 eV, it missed the refractive index measured below the gap by 3% on average."}, "notes": ["In a magnet one shift for all transitions is crude, and those within an ion's own shell, which colour many such crystals, are missing.", "The onsets share the error of HSE06's gap. We have no test on such salts of divalent manganese, and in our tests on ten ionic halides without moments, to which it gave 4 to 6 eV, HSE06 was 1.1 to 2.6 eV narrower than the measured band gap.", "The remaining notes are on the crystal's structure and ground state.", "In our tests on oxides of divalent Mn or Ni, the gap in r²SCAN with a U was mostly too narrow, by up to 1.8 eV.", "r²SCAN+U can choose the wrong magnetic order, or give one to a crystal that really has none."], "caution": "The crystal's structure or ground state is in some doubt; see the notes after the results.", "values": {"refractive_index_at_long_wavelengths": 1.7, "electronic_permittivity": 2.87, "refractive_index_at_589_nm": 1.71, "birefringence_at_long_wavelengths": 0.002, "birefringence_at_589_nm": 0.002, "abbe_number": 55, "onset_of_direct_absorption_at_1_per_μm_eV": 5.3, "onset_above_band_gap_eV": 0.74, "onset_of_direct_absorption_at_10_per_μm_eV": 6.83, "direct_absorption_at_589_nm_per_μm": 0, "efficiency_of_an_ideal_solar_cell_0.5_μm_thick_by_direct_absorption_percent": 0.0}, "structure": {"cell": {"a": 8.28, "c": 10.96}, "sites": [["Ba", "4f", 0.156, 0.156, 0], ["Ba", "4g", 0.3186, 0.6814, 0], ["Mn", "4d", 0, 0.5, 0.25], ["Si", "8j", 0.3652, 0.3652, 0.2162], ["O", "4e", 0, 0, 0.3342], ["O", "8j", 0.3641, 0.3641, 0.3626], ["O", "16k", 0.0779, 0.6968, 0.3482]], "relaxed_in": "r²SCAN+U (U = 1.7 eV on Mn)", "starting_structure": "a calculated one from the Open Quantum Materials Database"}, "ground_state": {"method": "r²SCAN+U", "program": "dft", "energy_above_hull_meV_per_atom": 7, "magnetic_order": "antiferromagnetic"}, "notes_on_the_results": {"notes": ["Every transition is moved up by 0.95 eV, which makes the least direct gap 4.56 eV, as in HSE06. That is also its band gap, to within 0.02 eV.", "The transition across r²SCAN+U's least direct gap, at Γ, is weak: its Kane energy 2|p|²/m is 0.06 eV, as a mean over polarisations (0.00 across c and 0.19 along c). That is summed over the 2 transitions within about 0.03 eV of the lowest. The first transition at that point whose mean Kane energy is 1 eV or more lies 1.87 eV higher.", "Direct absorption that is under 1 per μm, but can still matter in a thick piece, begins at the least direct gap of 4.56 eV.", "Some polarisation reaches 1 per μm at 5.29 eV, and at 5.61 eV all of them do, a spread of 0.32 eV. By axis, it is first reached at 5.61 eV across c and 5.29 eV along c. In between, the strongest absorption falls back to 0.86 per μm, at 5.53 eV.", "Up to 12 eV, the mean ε₂, smoothed by 0.1 eV, has a peak of 3.1 at 9.7 eV.", "The remaining notes are on the crystal's structure and ground state.", "The crystal lies 7 meV per atom above another structure of this formula, one from OQMD in space group P-42_1m."]}, "run_times": {"this_property": ["HSE06 single point with band energies (48 atoms, 8 k-points, bands at 4 k-points, spin-polarised): 91 s on 32 vCPUs (Intel Xeon).", "r²SCAN+U single point with independent-particle optics (48 atoms, 64 k-points, 384 bands, k·p interpolation between the k-points, spin-polarised): 5.3 min on 16 vCPUs (Intel Xeon).", "r²SCAN+U single point with independent-particle optics (48 atoms, 64 k-points, 1 k-point for the optics, 146 empty bands, spin-polarised): 3.6 min on 16 vCPUs (Intel Xeon).", "Together these used 3.2 vCPU-hours."]}}